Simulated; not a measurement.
{"formula": "AgAu", "space_group": "P4/mmm", "property": "Bader charges", "method": {"name": "r²SCAN, with Bader's analysis of the density", "program": "our DFT code", "known_error": "In our tests on over 100 crystals, our DFT code's and VASP's mean charges of an element differed by 0.01 e in the median, and by about 0.3 e at most, in perchlorates, where our DFT code's match a calculation with all the electrons."}, "notes": ["A Bader charge is not an oxidation state: in a salt it's usually smaller, and in an alloy it also counts how the atoms share the space.", "Our own script averages the atoms' charges, and gives any maximum of the density on a bond between two like atoms of a non-metal or metalloid to those atoms.", "Electrons between the atoms, as in an electride, count as an atom's unless the density has a maximum there.", "The values leave out spin–orbit coupling."], "values": {"mean_charges_e": {"Ag": 0.22, "Au": -0.22}, "mean_basin_volumes_Å3": {"Ag": 15.8, "Au": 19.0}}, "structure": {"cell": {"a": 2.886, "c": 4.171}, "sites": [["Ag", "1a", 0, 0, 0], ["Au", "1d", 0.5, 0.5, 0.5]], "relaxed_in": "r²SCAN", "starting_structure": "a calculated one from the Alexandria database"}, "ground_state": {"method": "r²SCAN", "program": "our DFT code", "energy_above_hull_meV_per_atom": 0, "magnetic_order": "none"}, "run_times": {"this_property": ["Our DFT code, r²SCAN single point with Bader charges (2 atoms, 5,632 k-points): 9 s on 4 vCPUs (AMD EPYC)."]}}